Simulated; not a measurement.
{"formula": "BaZn4Ga2", "space_group": "Cmmm", "property": "plasma frequency and Fermi velocity", "method": {"name": "r²SCAN", "program": "The DFT code and BoltzTraP2 26.3.1", "known_error": "In our tests on 28 metals, its plasma frequencies missed the measured ones by 13% in the median and were mostly too high, most of all in the magnets Fe and FeSn, at 1.7 and 2.6 times the measured."}, "notes": ["BoltzTraP2 interpolated the bands from 643 irreducible k-points. The sums over the Fermi surface are at 300 K, without spin–orbit coupling. The plasma frequency is Drude's, unscreened. All electrons are taken to have one mean free path λ, which isn't calculated. Correlations that make electrons heavier are left out."], "structure": {"cell": {"a": 4.369, "b": 14.429, "c": 4.366}, "sites": [["Ba", "2a", 0, 0, 0], ["Zn", "4i", 0, 0.3052, 0], ["Zn", "4j", 0, 0.1919, 0.5], ["Ga", "4j", 0, 0.4028, 0.5]], "relaxed_in": "r²SCAN", "starting_structure": "a calculated one from the Alexandria database"}, "values": {"plasma_frequency_eV": 5.68, "rms_fermi_velocity_1e5_m_per_s": 8.89, "resistivity_times_mean_free_path_1e-16_ohm_m2": 14.1, "lowest_plasma_frequency_eV": 5.07, "highest_plasma_frequency_eV": 5.97, "resistivity_times_mean_free_path_along_best_axis_1e-16_ohm_m2": 12.9, "resistivity_times_mean_free_path_along_worst_axis_1e-16_ohm_m2": 17.1}, "ground_state": {"method": "r²SCAN", "program": "dft", "energy_above_hull_meV_per_atom": 92, "magnetic_order": "none"}, "notes_on_the_results": {"notes": ["The plasma frequency is 5.97 eV along c, 5.96 along a and 5.07 along b, with a root mean square of 5.68. On their own k-mesh, these sums have 0.31 states per eV and atom at the Fermi level.", "The resistivity times λ is 12.9 × 10⁻¹⁶ Ω m² along a, 13.0 along c and 17.1 along b, with a harmonic mean of 14.1."]}, "run_times": {"this_property": ["r²SCAN single point with band energies (7 atoms, 336 k-points, bands at 102 k-points): 9 s on 4 vCPUs (AMD EPYC).", "r²SCAN single point with band energies, 4 runs (7 atoms, 336 k-points): from 7 s (bands at 264 k-points) to 10 s (bands at 643 k-points) on 16 vCPUs (AMD EPYC), summing to 35 s.", "BoltzTraP2, band interpolation and Boltzmann transport, 3 runs (7 atoms, 5 bands): from 12 s (102 irreducible k-points) to 14 s (643 irreducible k-points) on 4 vCPUs (Intel Xeon), summing to 40 s.", "Together these used 13 vCPU-minutes."]}}